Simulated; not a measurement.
{"material": "amorphous Si₃N₄", "defect": "interstitial C", "method": "These results are calculated by density functional theory, in the hybrid HSE06 unless a key names another functional. The film is modelled by 6 periodic cells, with no surface, which were chosen from 32 for a low energy, a wide gap and few dangling bonds. First learned NEP potentials quenched them from the melt at about 20 K/ps and a chosen density, with springs against gas molecules, and the learned PET-MAD-S 1.6 annealed those. r²SCAN then aged each by keeping whichever of over 100 local disturbances lowered it, and r²SCAN+rVV10 relaxed it to zero stress. Plain r²SCAN then relaxed its atoms once more. Each site is a random hollow of a cell. The film only relaxes about the defect, and isn't melted or annealed with it, so an impurity that was there during growth may be bonded otherwise. The search can move the defect by a bond or more, and to another place at each charge. Our plane-wave PAW DFT code relaxed each charge at fixed volume and spin, first in r²SCAN (500 eV) from distorted starts and from the neighbouring charges' structures, and then in HSE06 (450 eV) from the best of those, at Γ. Spin–orbit coupling and zero-point motion are left out. Charged cells have Kumagai and Oba's correction, and vertical levels that of Gake et al., both in our own code, with the film's dielectric constants from perturbation theory in r²SCAN, at Γ in one to three of its cells.", "known_error": "In our tests, mostly on vacancies, H and main-group guests in oxides and nitrides, a site's thermodynamic level in HSE06 moved by 0.05 eV in VASP at the same structures (root mean square), by 0.2 in a cell four times as large, and by 0.2 with 60% more starts, which moved a mean of six sites by 0.1. Most hardly moved, and a few by 1 eV or more. Those starts moved HSE06's vertical levels by 0.4 eV, and formation energies in both HSE06 and r²SCAN by 0.2, apart from two sites in Si₃N₄. Where we compared them, HSE06's gaps of such cells lay from about 1.5 eV under measured ones (SiO₂ and AlN) to about 1 over (Nb₂O₅), so whether a level near an edge is in a real film's gap isn't settled.", "check_against_measurements": "We found no measured level of an identified defect in an amorphous nitride. In HSE06, eleven vertical levels in amorphous oxides were 0.9 eV from measured absorption, photoemission and detrapping energies (root mean square), which misses our bar of 0.6, though an absorption also has the attraction that these leave out. The error in a change was 1.2 eV, against 2.1 for predicting none. HSE06's thermodynamic levels in two silicate glasses failed against redox potentials in melts: under 80% of pairs were in order, and changes were worse than predicting none. A melt compensates each charge and these cells don't, and the errors follow the defect's charge, by about 1 eV for each unit.", "definitions": "A level is the Fermi level at which two relaxed charges are equal in energy, whatever barrier lies between them. A vertical level keeps the atoms of its first charge, and has no attraction between electron and hole. Each method's edges are its own highest filled and lowest empty levels of the same cell with nothing added. They can be tail states, and they and the film's own traps can lie on the miscoordinated atoms that a fast quench leaves. U is the level at which a charge gains an electron less that at which it loses one. It is given only at sites where every carrier is on or beside the defect, and the spin on the C changes in both steps with no bond between anions made or broken, so its mean needn't be the difference of the mean levels. A carrier counts as spread if under about half of it lies in a sphere of 15 atoms' volume. So small a cell can't hold a shallow, hydrogen-like state. A state with no unpaired electron is spin-restricted. Each method has its own state of each charge, which is the lowest that it found, except that one with a spread carrier has to be 0.7 eV lower to count, and one with a carrier trapped elsewhere 0.5 eV. Charges that weren't tried can be lower, as the film itself can trap further carriers. A bond is any contact within 0.45 Å of the covalent radii's sum that no third atom bridges at over 80°. Formation energies have the Fermi level at the method's own valence edge, and exchange atoms with graphite. They leave out what the glass itself gained, where undoing the defect shows a gain. If the C held all the change, its formal valence would be the charge. An atom's spin or share is that in its Voronoi cell.", "charges_tried": ["+3", "+2", "+1", "0", "−1", "−2", "−3"], "charges_left_out_as_too_large_for_the_cell": ["+4", "−4"], "site": "2 of 6", "place_angstrom": [9.34, 6.18, 5.9], "the_host_cells_atoms_by_number_of_bonds_in_r2scan": {"N": {"2": 1, "3": 60, "4": 3}, "Si": {"4": 46, "5": 2}}, "structure_before_relaxing_made_from_the_r2scan_host": {"lattice_angstrom": [[10.619, -0.158, -0.106], [-0.158, 10.69, -0.141], [-0.106, -0.141, 10.479]], "positions_angstrom": {"N1": [0.55, 4.46, 7.62], "N2": [4.6, 6.64, 1.6], "N3": [0.06, 0.04, 9.48], "N4": [8.17, 7.61, 5.54], "N5": [5.01, 1.41, 7.91], "N6": [9.99, 6.92, 7.73], "N7": [3.79, 0.19, 2.84], "N8": [1.54, 6.43, 2.78], "N9": [5.34, 2.45, 2.53], "N10": [9.63, 4.79, 9.61], "N11": [8.57, 9.39, 0.23], "N12": [2.85, 2.61, 3.83], "N13": [8.96, 4.4, 1.33], "N14": [6.06, 8.9, 1.23], "N15": [9.39, 5.34, 3.94], "N16": [0.97, 1.73, 7.36], "N17": [8.9, 1.53, 7.37], "N18": [7.3, 2.91, 9.3], "N19": [1.65, 4.62, 5.12], "N20": [2.07, 8.1, 8.61], "N21": [0.48, 9.07, 1.73], "N22": [0.34, 3.34, 2.8], "N23": [2.88, 5.61, 7.9], "N24": [4.03, 3.67, 6.18], "N25": [1.42, 6.94, 6.08], "N26": [4.28, 9.87, 5.14], "N27": [3.47, 9.45, 0.34], "N28": [5.15, 1.53, 4.97], "N29": [1.36, 10.52, 4.1], "N30": [-0.05, 8.21, 4.43], "N31": [8.09, 2.64, 3.16], "N32": [10.11, 2.69, 4.92], "N33": [9.4, 1.93, 0.3], "N34": [3.03, 3.09, 8.62], "N35": [6.72, 2.96, 6.47], "N36": [8.3, 8.12, 2.8], "N37": [1.63, 1.11, 1.49], "N38": [6.93, 7.29, 7.66], "N39": [3.98, 5.3, 3.74], "N40": [2.85, 8.22, 4.15], "N41": [4.43, 7.19, 9.51], "N42": [4.89, 9.41, 8.45], "N43": [5.58, 4.73, 8.1], "N44": [5.77, 7.71, 4.06], "N45": [2.2, 6.57, 0.4], "N46": [4.1, 1.62, 0.25], "N47": [9.72, 0.06, 5.54], "N48": [6.36, 5.55, 5.37], "N49": [7.35, 0.08, 9.34], "N50": [6.81, -0.2, 6.52], "N51": [6.74, 5.3, 2.7], "N52": [0.83, 9.57, 6.78], "N53": [9.88, 0.44, 2.74], "N54": [7.0, 0.95, 1.13], "N55": [2.98, 3.95, 1.55], "N56": [4.83, 7.48, 6.45], "N57": [7.17, 5.92, -0.07], "N58": [9.87, 6.99, 0.83], "N59": [8.34, 4.55, 7.32], "N60": [5.41, 4.22, 0.36], "N61": [8.78, 9.35, 7.65], "N62": [2.68, 0.18, 8.81], "N63": [6.59, 10.54, 3.47], "N64": [0.72, 2.88, 10.04], "Si65": [0.19, 9.79, 5.16], "Si66": [4.62, 8.1, 0.63], "Si67": [0.58, 10.62, 2.52], "Si68": [3.36, 0.32, 1.18], "Si69": [1.91, 2.86, 2.38], "Si70": [5.16, 2.37, 6.41], "Si71": [6.01, 0.01, 8.06], "Si72": [3.22, 4.07, 4.69], "Si73": [8.54, 7.73, 7.23], "Si74": [5.89, 0.03, 5.09], "Si75": [6.84, 1.52, 2.72], "Si76": [4.31, 8.19, 5.04], "Si77": [7.69, 1.59, 10.31], "Si78": [8.51, -0.06, 6.72], "Si79": [5.98, 5.63, 1.19], "Si80": [5.6, 5.83, 3.87], "Si81": [3.21, 9.35, 9.07], "Si82": [0.13, 4.29, 4.31], "Si83": [1.45, 7.29, 4.33], "Si84": [6.7, 8.83, 2.92], "Si85": [3.69, 1.57, 9.02], "Si86": [9.71, 1.98, 3.33], "Si87": [8.93, 9.93, 9.21], "Si88": [9.95, 3.58, 0.15], "Si89": [8.23, 4.39, 2.87], "Si90": [1.65, 5.39, 6.66], "Si91": [4.47, 3.08, 1.15], "Si92": [3.94, 4.32, 7.79], "Si93": [1.3, 3.11, 8.44], "Si94": [10.22, 1.64, 6.21], "Si95": [6.99, 10.07, 0.37], "Si96": [4.25, 1.71, 3.57], "Si97": [9.39, 8.5, 1.46], "Si98": [3.05, 5.73, 2.02], "Si99": [9.09, 7.19, 4.14], "Si100": [6.51, 7.19, 5.89], "Si101": [0.37, 1.46, 0.15], "Si102": [1.14, 0.17, 8.07], "Si103": [8.85, 5.76, 0.32], "Si104": [7.93, 2.86, 7.65], "Si105": [2.77, 6.66, 9.3], "Si106": [0.94, 7.31, 1.36], "Si107": [5.31, 7.75, 8.09], "Si108": [6.71, 4.64, 6.7], "Si109": [2.96, 9.94, 4.0], "Si110": [6.38, 4.36, 9.57], "Si111": [0.9, 7.96, 7.35], "Si112": [9.78, 5.19, 8.0], "C113": [9.34, 6.18, 5.9]}}, "gap_in_hse06_ev": 4.48, "gap_in_r2scan_ev": 3.59, "levels": [{"charges": "+3/+2", "above_valence_edge_in_hse06_ev": -0.18, "below_conduction_edge_in_hse06_ev": 4.65, "above_valence_edge_in_r2scan_ev": -0.65, "notes_on_hse06": ["Here it lies below the valence edge, so charge +3 is at best metastable.", "Here a carrier lies mainly on the film's atoms beyond the defect's first neighbours at charge +3, in a trap that the film has anyway or that the defect made."]}, {"charges": "+2/+1", "above_valence_edge_in_hse06_ev": 1.62, "below_conduction_edge_in_hse06_ev": 2.86, "above_valence_edge_in_r2scan_ev": 0.86, "notes_on_hse06": ["Here the spin changes on the atoms beside the C, and hardly on the C itself."]}, {"charges": "+1/0", "above_valence_edge_in_hse06_ev": 0.66, "below_conduction_edge_in_hse06_ev": 3.82, "above_valence_edge_in_r2scan_ev": 0.11, "notes_on_hse06": ["Here the spin changes on the atoms beside the C, and hardly on the C itself."]}, {"charges": "0/−1", "above_valence_edge_in_hse06_ev": 3.06, "below_conduction_edge_in_hse06_ev": 1.41, "above_valence_edge_in_r2scan_ev": 2.4}, {"charges": "−1/−2", "above_valence_edge_in_hse06_ev": 3.59, "below_conduction_edge_in_hse06_ev": 0.88, "above_valence_edge_in_r2scan_ev": 2.87}, {"charges": "−2/−3", "above_valence_edge_in_hse06_ev": 4.09, "below_conduction_edge_in_hse06_ev": 0.39, "above_valence_edge_in_r2scan_ev": 3.31}, {"charges": "+2/0", "above_valence_edge_in_hse06_ev": 1.14, "below_conduction_edge_in_hse06_ev": 3.34, "above_valence_edge_in_r2scan_ev": 0.49}], "vertical_levels": [{"from_charge": "+2", "to_charge": "+1", "above_valence_edge_in_hse06_ev": 3.08, "below_conduction_edge_in_hse06_ev": 1.39}, {"from_charge": "+1", "to_charge": "+2", "above_valence_edge_in_hse06_ev": -0.77, "below_conduction_edge_in_hse06_ev": 5.25, "notes_on_hse06": ["Here it lies within the valence band."]}, {"from_charge": "+1", "to_charge": "0", "above_valence_edge_in_hse06_ev": 2.15, "below_conduction_edge_in_hse06_ev": 2.33}, {"from_charge": "0", "to_charge": "−1", "above_valence_edge_in_hse06_ev": 4.06, "below_conduction_edge_in_hse06_ev": 0.42}, {"from_charge": "−1", "to_charge": "0", "above_valence_edge_in_hse06_ev": 2.05, "below_conduction_edge_in_hse06_ev": 2.42}, {"from_charge": "−1", "to_charge": "−2", "above_valence_edge_in_hse06_ev": 4.95, "below_conduction_edge_in_hse06_ev": -0.48, "notes_on_hse06": ["Here it lies within the conduction band."]}, {"from_charge": "−2", "to_charge": "−1", "above_valence_edge_in_hse06_ev": 0.68, "below_conduction_edge_in_hse06_ev": 3.8}, {"from_charge": "−2", "to_charge": "−3", "above_valence_edge_in_hse06_ev": 5.15, "below_conduction_edge_in_hse06_ev": -0.67, "notes_on_hse06": ["Here it lies within the conduction band."]}, {"from_charge": "−3", "to_charge": "−2", "above_valence_edge_in_hse06_ev": 1.35, "below_conduction_edge_in_hse06_ev": 3.12}], "u_by_charge_in_hse06_ev": {"−1": 0.53, "−2": 0.5}, "states_in_hse06": [{"charge": "+3", "unpaired_electrons": 1, "carriers": "some trapped elsewhere in the film", "formation_energy_in_r2scan_ev": 0.95, "correction_included_in_hse06_ev": 1.95, "bonds_of_the_added_C": "N at 1.31, N at 1.36, Si at 1.92 Å", "atoms_with_most_spin": [{"atom": "N53", "spin": 0.74, "from_the_added_atom_angstrom": 4.9, "bonds": "Si at 1.72, Si at 1.73 Å"}], "unpaired_electrons_tried_in_either_method": [1], "starts": {"HSE06": 2, "r²SCAN": 21}, "largest_force_ev_per_angstrom": 0.036, "relaxed_positions_of_atoms_that_moved_over_0.15_angstrom": {"N2": [4.48, 6.54, 1.44], "N6": [9.91, 6.98, 7.89], "N8": [1.68, 6.26, 2.37], "N19": [1.64, 4.83, 5.03], "N23": [2.96, 5.69, 7.71], "N25": [1.18, 7.05, 6.26], "N30": [-0.04, 8.17, 4.64], "N33": [9.42, 1.88, 0.46], "N39": [3.85, 5.53, 4.07], "N40": [3.01, 8.1, 3.99], "N45": [2.07, 6.51, 0.03], "Si83": [2.32, 6.53, 3.9], "Si98": [2.91, 5.65, 1.31], "Si105": [2.82, 6.74, 9.08], "Si106": [0.91, 7.29, 1.18], "Si111": [0.73, 8.1, 7.56], "C113": [11.54, 7.11, 4.88]}}, {"charge": "+2", "unpaired_electrons": 0, "carriers": "on or beside the defect", "lowest_of_the_charges_tried_at_fermi_levels": "below 1.14 eV", "formation_energy_in_r2scan_ev": 0.3, "correction_included_in_hse06_ev": 0.95, "bonds_of_the_added_C": "N at 1.31, N at 1.36, Si at 1.92 Å", "unpaired_electrons_tried_in_either_method": [0, 2], "starts": {"HSE06": 1, "r²SCAN": 38}, "largest_force_ev_per_angstrom": 0.028, "relaxed_positions_of_atoms_that_moved_over_0.15_angstrom": {"N2": [4.49, 6.54, 1.45], "N6": [9.92, 6.97, 7.87], "N8": [1.68, 6.25, 2.37], "N19": [1.64, 4.81, 5.03], "N23": [2.95, 5.68, 7.71], "N25": [1.19, 7.04, 6.25], "N30": [-0.04, 8.16, 4.64], "N39": [3.85, 5.53, 4.08], "N40": [3.02, 8.1, 3.99], "N45": [2.08, 6.5, 0.03], "Si83": [2.32, 6.53, 3.9], "Si98": [2.92, 5.64, 1.31], "Si105": [2.82, 6.73, 9.08], "Si106": [0.92, 7.31, 1.19], "Si111": [0.74, 8.1, 7.56], "C113": [11.55, 7.11, 4.88]}}, {"charge": "+1", "unpaired_electrons": 1, "carriers": "on or beside the defect", "formation_energy_in_r2scan_ev": 1.16, "correction_included_in_hse06_ev": 0.28, "bonds_of_the_added_C": "N at 1.20, Si at 1.93, Si at 1.96 Å", "atoms_with_most_spin": [{"atom": "N15", "spin": 0.51, "from_the_added_atom_angstrom": 1.2, "bonds": "C at 1.20, Si at 1.72 Å"}, {"atom": "C113", "spin": 0.12}], "other_minima": [{"uncorrected_energy_over_this_in_hse06_ev": 0.32, "unpaired_electrons": 1}], "unpaired_electrons_tried_in_either_method": [1], "starts": {"HSE06": 2, "r²SCAN": 24}, "largest_force_ev_per_angstrom": 0.025, "relaxed_positions_of_atoms_that_moved_over_0.15_angstrom": {"N4": [8.07, 7.94, 5.6], "N15": [9.26, 6.09, 4.11], "N22": [0.39, 3.19, 2.81], "N30": [-0.01, 8.42, 4.45], "N31": [8.06, 2.46, 3.13], "N32": [10.14, 2.51, 4.92], "N36": [8.27, 8.37, 2.79], "Si65": [0.29, 9.92, 5.21], "Si82": [0.36, 3.96, 4.36], "Si89": [8.08, 4.13, 2.74], "Si99": [9.0, 7.79, 4.21], "C113": [9.43, 4.91, 3.92]}}, {"charge": "0", "unpaired_electrons": 0, "carriers": "on or beside the defect", "lowest_of_the_charges_tried_at_fermi_levels": "above 1.14 eV and below 3.06 eV", "formation_energy_in_r2scan_ev": 1.28, "bonds_of_the_added_C": "N at 1.28, Si at 1.93, Si at 1.96 Å", "unpaired_electrons_tried_in_either_method": [0, 2], "starts": {"HSE06": 1, "r²SCAN": 27}, "largest_force_ev_per_angstrom": 0.015, "relaxed_positions_of_atoms_that_moved_over_0.15_angstrom": {"N4": [8.06, 7.85, 5.56], "N15": [10.38, 5.46, 4.23], "N19": [1.87, 4.47, 5.29], "N24": [4.19, 3.67, 6.19], "N36": [8.23, 8.34, 2.75], "N40": [2.7, 8.17, 4.25], "Si72": [3.38, 4.04, 4.71], "Si82": [0.48, 4.03, 4.43], "Si83": [1.23, 7.14, 4.37], "Si99": [8.92, 7.54, 4.12], "C113": [9.17, 5.65, 3.87]}}, {"charge": "−1", "unpaired_electrons": 1, "carriers": "on or beside the defect", "lowest_of_the_charges_tried_at_fermi_levels": "above 3.06 eV and below 3.59 eV", "formation_energy_in_r2scan_ev": 3.68, "correction_included_in_hse06_ev": 0.14, "bonds_of_the_added_C": "N at 1.37, Si at 1.85, Si at 1.87 Å", "atoms_with_most_spin": [{"atom": "C113", "spin": 0.53}, {"atom": "N15", "spin": 0.22, "from_the_added_atom_angstrom": 1.4, "bonds": "C at 1.37, Si at 1.68, Si at 1.96 Å"}], "unpaired_electrons_tried_in_either_method": [1, 3], "starts": {"HSE06": 1, "r²SCAN": 32}, "largest_force_ev_per_angstrom": 0.017, "relaxed_positions_of_atoms_that_moved_over_0.15_angstrom": {"N4": [8.04, 7.88, 5.56], "N15": [10.44, 5.48, 4.34], "N19": [1.89, 4.46, 5.31], "N24": [4.2, 3.67, 6.19], "N36": [8.22, 8.33, 2.75], "N40": [2.68, 8.15, 4.25], "Si72": [3.39, 4.03, 4.71], "Si82": [0.46, 4.08, 4.47], "Si83": [1.15, 7.07, 4.37], "Si99": [8.9, 7.48, 4.12], "C113": [9.16, 5.67, 3.87]}}, {"charge": "−2", "unpaired_electrons": 0, "carriers": "on or beside the defect", "lowest_of_the_charges_tried_at_fermi_levels": "above 3.59 eV and below 4.09 eV", "formation_energy_in_r2scan_ev": 6.55, "correction_included_in_hse06_ev": 0.5, "bonds_of_the_added_C": "N at 1.48, Si at 1.83, Si at 1.86 Å", "other_minima": [{"uncorrected_energy_over_this_in_hse06_ev": 0.05, "unpaired_electrons": 2, "carriers": "some trapped elsewhere in the film"}], "unpaired_electrons_tried_in_either_method": [0, 2], "starts": {"HSE06": 2, "r²SCAN": 34}, "largest_force_ev_per_angstrom": 0.06, "relaxed_positions_of_atoms_that_moved_over_0.15_angstrom": {"N1": [0.46, 4.4, 7.74], "N3": [0.26, -0.17, 9.46], "N6": [11.03, 6.82, 7.0], "N7": [3.81, 0.37, 2.8], "N10": [9.62, 4.6, 9.76], "N11": [8.66, 9.23, 0.1], "N13": [8.88, 4.24, 1.42], "N19": [1.53, 4.85, 5.23], "N20": [2.3, 8.25, 8.5], "N25": [2.41, 7.45, 5.61], "N33": [9.41, 1.77, 0.2], "N40": [3.04, 8.35, 3.44], "N49": [7.09, 0.09, 9.36], "N52": [1.06, 9.72, 6.65], "N54": [7.13, 0.85, 1.18], "N58": [9.87, 6.85, 0.93], "Si72": [3.11, 4.21, 4.77], "Si76": [4.01, 8.08, 5.02], "Si81": [3.33, 9.47, 9.07], "Si83": [1.66, 7.5, 4.03], "Si87": [9.58, 9.07, 9.13], "Si88": [9.94, 3.4, 0.28], "Si90": [1.38, 5.55, 6.84], "Si95": [7.1, 10.0, 0.25], "Si101": [0.37, 1.3, 0.08], "Si103": [8.84, 5.61, 0.42], "Si109": [3.02, 9.99, 3.82], "Si111": [1.61, 8.16, 6.95], "Si112": [9.68, 5.1, 8.2], "C113": [9.92, 6.93, 7.96]}}, {"charge": "−3", "unpaired_electrons": 1, "carriers": "on or beside the defect", "lowest_of_the_charges_tried_at_fermi_levels": "above 4.09 eV", "formation_energy_in_r2scan_ev": 9.86, "correction_included_in_hse06_ev": 1.38, "bonds_of_the_added_C": "Si at 1.83, Si at 1.90, Si at 1.93 Å", "atoms_with_most_spin": [{"atom": "C113", "spin": 0.71}], "other_minima": [{"uncorrected_energy_over_this_in_hse06_ev": 0.07, "unpaired_electrons": 1}], "unpaired_electrons_tried_in_either_method": [1], "starts": {"HSE06": 2, "r²SCAN": 37}, "largest_force_ev_per_angstrom": 0.029, "relaxed_positions_of_atoms_that_moved_over_0.15_angstrom": {"N1": [0.44, 4.23, 7.71], "N3": [0.21, -0.24, 9.53], "N6": [10.93, 6.44, 6.94], "N7": [3.8, 0.35, 2.8], "N19": [1.58, 4.78, 5.19], "N20": [2.18, 8.16, 8.52], "N25": [2.32, 7.5, 5.64], "N26": [4.12, 9.84, 5.14], "N33": [9.38, 1.79, 0.14], "N38": [6.79, 7.3, 7.61], "N40": [3.01, 8.35, 3.48], "N42": [4.79, 9.41, 8.32], "N49": [6.99, 0.1, 9.39], "N58": [9.84, 6.87, 1.0], "N59": [8.34, 4.69, 7.42], "N61": [8.64, 9.45, 7.73], "N64": [0.76, 2.71, 10.11], "Si73": [8.36, 7.82, 7.32], "Si76": [3.89, 8.11, 5.08], "Si83": [1.62, 7.5, 4.06], "Si87": [9.43, 9.06, 9.2], "Si90": [1.39, 5.32, 6.83], "Si101": [0.33, 1.27, 0.1], "Si108": [6.72, 4.78, 6.76], "Si109": [2.99, 9.99, 3.84], "Si111": [1.38, 7.95, 7.01], "Si112": [9.85, 5.42, 8.12], "C113": [9.46, 7.23, 8.66]}}]}